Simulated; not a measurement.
{"formula": "Sc2Zn2In", "space_group": "Cmmm", "property": "relaxed structure and formation energy", "method": {"name": "r²SCAN", "program": "dft", "known_error": "On alloys and other crystals with few anions or none in our tests, it missed measured formation enthalpies by 0.05 eV per atom and volumes by 1.5% on average. Its competing phases and elements may have used any of our builds. Put on one zero, their energies agreed within 0.13 meV per atom in nine of ten, but about one magnetic run in fifty ended in another state."}, "notes": ["A learned potential took the relaxation's first steps, and DFT finished it. No distortion of lower symmetry was looked for, except any that an order of spins or orbitals brings, so the crystal may be unstable against one.", "The hull is built from a list of measured and predicted phases of these elements, in the same method. Most of those were relaxed by a learned potential and then loosely by DFT, which in a few left the potential's cell as it was.", "In our tests the cohesive energies of 22 transition metals missed by 0.4 eV per atom on average, and a compound carries its elements' errors in proportion.", "The states at the Fermi level are averaged over about 0.1 eV.", "The formation energy is relative to hcp Sc (ferromagnetic in r²SCAN, unlike the real metal; the moments lower that metal by about 40 meV per Sc atom), hcp Zn and tetragonal In."], "caution": "Some of these results are doubtful; see the notes after them.", "structure": {"cell": {"a": 4.289, "b": 13.62, "c": 3.288}, "sites": [["Sc", "4i", 0, 0.1223, 0], ["Zn", "4j", 0, 0.2962, 0.5], ["In", "2c", 0.5, 0, 0.5]], "relaxed_in": "r²SCAN", "before_relaxation": {"source": "a calculated one from the Alexandria database", "space_group": "Cmmm", "cell": {"a": 4.357, "b": 13.74, "c": 3.265}, "sites": [["Sc", "4i", 0, 0.1204, 0], ["Zn", "4j", 0, 0.2959, 0.5], ["In", "2c", 0.5, 0, 0.5]]}}, "values": {"formation_energy_eV_per_atom": -0.454, "energy_above_hull_meV_per_atom": 13, "cohesive_energy_eV_per_atom": 3.13, "band_gap_eV": 0.0, "states_at_fermi_level_per_eV_per_atom": 0.75, "unenhanced_sommerfeld_coefficient_mJ_per_K2_per_mol_of_atoms": 1.77, "density_g_per_cm3": 5.8, "volume_Å3_per_atom": 19.2, "magnetic_order": "none", "dimensions_of_bonding": 3, "is_polar": false, "nearest_neighbours_Å": {"Zn–Zn": 2.49, "Zn–In": 2.78, "Sc–Zn": 2.88}, "neighbours": {"Sc": "6 Zn (2 at 2.88 and 4 at 2.92 Å), 4 In at 3.17 Å and 3 Sc (2 at 3.29 and 1 at 3.33 Å)", "Zn": "2 Zn at 2.49 Å (119° apart), 1 In at 2.78 Å and 6 Sc (2 at 2.88 and 4 at 2.92 Å)", "In": "2 Zn at 2.78 Å (180° apart), 8 Sc at 3.17 Å and 2 In at 3.29 Å [cuboctahedron]"}, "lowest_mixture_of_other_formulas": [{"formula": "ScZn2", "space_group": "P6/mmm", "share_of_atoms": 0.6, "formation_energy_eV_per_atom": -0.407, "structure_is_by_analogy": true}, {"formula": "ScIn", "space_group": "P4/mmm", "share_of_atoms": 0.4, "formation_energy_eV_per_atom": -0.556, "structure_is_from": "the Materials Project"}], "energy_above_that_mixture_meV_per_atom": 13}, "notes_on_the_results": {"notes": ["Learned potentials relaxed some other structures of this formula and put them higher, and DFT didn't calculate them, so one may still be lower. The nearest is in space group P4/mbm, and is estimated to lie about 10 meV per atom higher.", "The relaxed crystal is itself among the listed phases, one from Alexandria.", "No lower state came from starting with parallel or opposed spins."]}, "run_times": {"relaxation_and_ground_state": ["The learned potential PET-MAD, first guess at the structure, which DFT may not use (5 atoms): 14 s on 4 vCPUs (AMD EPYC).", "r²SCAN single point, 13 runs: from 6 s (5 atoms, 432 k-points, light settings) to 28 s (10 atoms, 240 k-points, spin-polarised, light settings) on 4 vCPUs (AMD EPYC), summing to 3.1 min.", "r²SCAN single point (10 atoms, 288 k-points, spin-polarised, light settings): 20 s on 16 vCPUs (AMD EPYC).", "r²SCAN relaxation (5 atoms, 384 k-points, 5 steps): 15 s on 4 vCPUs (AMD EPYC).", "r²SCAN relaxation (5 atoms, 936 k-points, 4 steps): 11 s on 16 vCPUs (AMD EPYC).", "r²SCAN single point with band energies (5 atoms, 432 k-points, bands at 382 k-points): 12 s on 4 vCPUs (AMD EPYC).", "Together these used 23 vCPU-minutes."]}}